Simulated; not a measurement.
{"series": "Gases splitting across Al–N in amorphous AlN", "what_changes": "the gas", "about": "These values are gathered from the members' own records, and the series may have further members that aren't given here. A pair of members is compared in the methods that have both. The methods disagree on it if two put it in opposite orders, each by more than any stated margin, and it's otherwise too close to tell if one is within that margin. Signs are counted likewise. A percentage is null where the mean size is within the margin. Agreement between methods doesn't show that they're right.", "quantities": [{"quantity": "the lowest top over the free gas, in eV", "methods_and_checks": ["Plane-wave PAW DFT in VASP 6.6.1, at Γ, in periodic amorphous cells with no surface, which a learned potential quenched or annealed and DFT relaxed. The learned potential PET-MAD searched the bonds, and r²SCAN+rVV10 repeated a few. The other methods are single points at its structures. A molecule H–Y splits across a bond M–X, to give M–Y and X–H. It reacts, with no second one to help it, and energies have no zero-point term. A top is a path's highest saddle, and its barrier counts from the lowest minimum found before it, inside the film. A lowest value is among the few bonds that DFT repeated, and a typical one is a mean over about three near the potential's median. Energies over the free gas include the strain of making room in a cell of fixed volume, which a surface would spare, and which can outweigh the bonds' own energies in a dense film or for a large molecule. At a metal, Y usually ends among several cations, of which M is only one and needn't be the nearest, so a film's different bonds can give much the same products. In a silicate X may have no second Si, so that the reaction there cuts no bridge between two Si. These reactions missed our thin check against measurements: the lowest energies of reaction were about 1.1 eV (530%) too low, the measured ones lay between our lowest and typical ones, and one of three orders was wrong. In small molecules all four functionals put such tops about 0.2 eV (15%) under CCSD(T)'s, so their agreement doesn't bound the error. A typical value is also unsure by about 0.2 eV (11 to 27%), from the choice of bonds. In films with a metal, a harder search moved values by up to 0.4 eV (about half their size), and a large molecule's typical ones by far more."], "members": [{"member": "H₂", "note": "Of the 6 bonds studied, the molecule falls apart from a start with the bond already open at 2. The lowest start from which it falls apart lies about 1.0 eV over the free gas, in r²SCAN+rVV10.", "r²SCAN+rVV10": 0.75, "r²SCAN": 0.85, "rev-vdW-DF2": 0.84, "PBE0-D3(BJ)": 0.6}, {"member": "NH₃", "note": "Of the 6 bonds studied, the molecule falls apart from a start with the bond already open at 1. The lowest start from which it falls apart lies about 4.5 eV over the free gas, in r²SCAN+rVV10. M and X stay bonded.", "r²SCAN+rVV10": 0.01, "r²SCAN": 0.33, "rev-vdW-DF2": 0.15, "PBE0-D3(BJ)": -0.19}, {"member": "H₂O", "note": "Of the 5 bonds studied, the molecule falls apart with no barrier once it's put there at 4. The lowest start with no barrier lies about 0.8 eV under the free gas, in r²SCAN+rVV10."}, {"member": "CH₃OH", "note": "Of the 6 bonds studied, the molecule splits at another bond first at 1, falls apart with no barrier once it's put there at 3 and falls apart from a start with the bond already open at 1. The lowest start from which it falls apart lies about 2.3 eV over the free gas, in r²SCAN+rVV10. By the potential, the molecule splits at another bond first at 9 of 24 random bonds, so it may have easier ways to react."}, {"member": "HF", "note": "Of the 6 bonds studied, the molecule falls apart with no barrier once it's put there at 3 and falls apart from a start with the bond already open at 3. The lowest start from which it falls apart lies about 0.0 eV over the free gas, in r²SCAN+rVV10."}, {"member": "H₂S", "note": "Of the 5 bonds studied, the molecule falls apart with no barrier once it's put there at 2 and falls apart from a start with the bond already open at 1. The lowest start from which it falls apart lies about 5.3 eV over the free gas, in r²SCAN+rVV10. M and X stay bonded.", "r²SCAN+rVV10": 1.87, "r²SCAN": 2.3, "rev-vdW-DF2": 1.84, "PBE0-D3(BJ)": 1.39}, {"member": "HCl", "note": "Of the 5 bonds studied, the molecule falls apart with no barrier once it's put there at 5. The lowest start with no barrier lies about 1.2 eV over the free gas, in r²SCAN+rVV10."}, {"member": "HBr", "note": "Of the 5 bonds studied, the molecule falls apart with no barrier once it's put there at 5. The lowest start with no barrier lies about 1.8 eV over the free gas, in r²SCAN+rVV10."}], "agreement": {"margin": 0.1, "all methods": {"on_each_member's_sign": {"agree": 2, "disagree": 1}, "on_each_pair's_order": {"agree": 3, "disagree": 0}}, "r²SCAN against r²SCAN+rVV10": {"on_each_member's_sign": {"agree": 2, "disagree": 0, "too_close_to_tell": 1}, "on_each_pair's_order": {"agree": 3, "disagree": 0}, "mean_difference": 0.283, "mean_absolute_difference_as_percent_of_the_mean_size": 32.3, "mean_absolute_difference_in_changes_between_members_as_percent_of_their_mean_size": 17.7}, "rev-vdW-DF2 against r²SCAN+rVV10": {"on_each_member's_sign": {"agree": 2, "disagree": 0, "too_close_to_tell": 1}, "on_each_pair's_order": {"agree": 3, "disagree": 0}, "mean_difference": 0.0667, "mean_absolute_difference_as_percent_of_the_mean_size": 9.9, "mean_absolute_difference_in_changes_between_members_as_percent_of_their_mean_size": 9.1}, "PBE0-D3(BJ) against r²SCAN+rVV10": {"on_each_member's_sign": {"agree": 2, "disagree": 0, "too_close_to_tell": 1}, "on_each_pair's_order": {"agree": 3, "disagree": 0}, "mean_difference": -0.277, "mean_absolute_difference_as_percent_of_the_mean_size": 31.6, "mean_absolute_difference_in_changes_between_members_as_percent_of_their_mean_size": 17.7}}}, {"quantity": "the barrier at the bond with the lowest top, in eV", "methods_and_checks": ["Plane-wave PAW DFT in VASP 6.6.1, at Γ, in periodic amorphous cells with no surface, which a learned potential quenched or annealed and DFT relaxed. The learned potential PET-MAD searched the bonds, and r²SCAN+rVV10 repeated a few. The other methods are single points at its structures. A molecule H–Y splits across a bond M–X, to give M–Y and X–H. It reacts, with no second one to help it, and energies have no zero-point term. A top is a path's highest saddle, and its barrier counts from the lowest minimum found before it, inside the film. A lowest value is among the few bonds that DFT repeated, and a typical one is a mean over about three near the potential's median. Energies over the free gas include the strain of making room in a cell of fixed volume, which a surface would spare, and which can outweigh the bonds' own energies in a dense film or for a large molecule. At a metal, Y usually ends among several cations, of which M is only one and needn't be the nearest, so a film's different bonds can give much the same products. In a silicate X may have no second Si, so that the reaction there cuts no bridge between two Si. These reactions missed our thin check against measurements: the lowest energies of reaction were about 1.1 eV (530%) too low, the measured ones lay between our lowest and typical ones, and one of three orders was wrong. In small molecules all four functionals put such tops about 0.2 eV (15%) under CCSD(T)'s, so their agreement doesn't bound the error. A typical value is also unsure by about 0.2 eV (11 to 27%), from the choice of bonds. In films with a metal, a harder search moved values by up to 0.4 eV (about half their size), and a large molecule's typical ones by far more."], "members": [{"member": "H₂", "note": "Of the 6 bonds studied, the molecule falls apart from a start with the bond already open at 2.", "r²SCAN+rVV10": 0.32, "r²SCAN": 0.31, "rev-vdW-DF2": 0.4, "PBE0-D3(BJ)": 0.34}, {"member": "NH₃", "note": "Of the 6 bonds studied, the molecule falls apart from a start with the bond already open at 1. M and X stay bonded.", "r²SCAN+rVV10": 0.11, "r²SCAN": 0.11, "rev-vdW-DF2": 0.11, "PBE0-D3(BJ)": 0.14}, {"member": "H₂O", "note": "Of the 5 bonds studied, the molecule falls apart with no barrier once it's put there at 4."}, {"member": "CH₃OH", "note": "Of the 6 bonds studied, the molecule splits at another bond first at 1, falls apart with no barrier once it's put there at 3 and falls apart from a start with the bond already open at 1. By the potential, the molecule splits at another bond first at 9 of 24 random bonds, so it may have easier ways to react."}, {"member": "HF", "note": "Of the 6 bonds studied, the molecule falls apart with no barrier once it's put there at 3 and falls apart from a start with the bond already open at 3."}, {"member": "H₂S", "note": "Of the 5 bonds studied, the molecule falls apart with no barrier once it's put there at 2 and falls apart from a start with the bond already open at 1. M and X stay bonded.", "r²SCAN+rVV10": 0.59, "r²SCAN": 0.59, "rev-vdW-DF2": 0.59, "PBE0-D3(BJ)": 0.61}, {"member": "HCl", "note": "Of the 5 bonds studied, the molecule falls apart with no barrier once it's put there at 5."}, {"member": "HBr", "note": "Of the 5 bonds studied, the molecule falls apart with no barrier once it's put there at 5."}], "agreement": {"margin": 0.1, "all methods": {"on_each_member's_sign": {"agree": 3, "disagree": 0}, "on_each_pair's_order": {"agree": 3, "disagree": 0}}, "r²SCAN against r²SCAN+rVV10": {"on_each_member's_sign": {"agree": 3, "disagree": 0}, "on_each_pair's_order": {"agree": 3, "disagree": 0}, "mean_difference": -0.00333, "mean_absolute_difference_as_percent_of_the_mean_size": 1.0, "mean_absolute_difference_in_changes_between_members_as_percent_of_their_mean_size": 2.1}, "rev-vdW-DF2 against r²SCAN+rVV10": {"on_each_member's_sign": {"agree": 3, "disagree": 0}, "on_each_pair's_order": {"agree": 3, "disagree": 0}, "mean_difference": 0.0267, "mean_absolute_difference_as_percent_of_the_mean_size": 7.8, "mean_absolute_difference_in_changes_between_members_as_percent_of_their_mean_size": 16.7}, "PBE0-D3(BJ) against r²SCAN+rVV10": {"on_each_member's_sign": {"agree": 3, "disagree": 0}, "on_each_pair's_order": {"agree": 3, "disagree": 0}, "mean_difference": 0.0233, "mean_absolute_difference_as_percent_of_the_mean_size": 6.9, "mean_absolute_difference_in_changes_between_members_as_percent_of_their_mean_size": 2.1}}}, {"quantity": "the lowest energy of reaction, in eV", "methods_and_checks": ["Plane-wave PAW DFT in VASP 6.6.1, at Γ, in periodic amorphous cells with no surface, which a learned potential quenched or annealed and DFT relaxed. The learned potential PET-MAD searched the bonds, and r²SCAN+rVV10 repeated a few. The other methods are single points at its structures. A molecule H–Y splits across a bond M–X, to give M–Y and X–H. It reacts, with no second one to help it, and energies have no zero-point term. A top is a path's highest saddle, and its barrier counts from the lowest minimum found before it, inside the film. A lowest value is among the few bonds that DFT repeated, and a typical one is a mean over about three near the potential's median. Energies over the free gas include the strain of making room in a cell of fixed volume, which a surface would spare, and which can outweigh the bonds' own energies in a dense film or for a large molecule. At a metal, Y usually ends among several cations, of which M is only one and needn't be the nearest, so a film's different bonds can give much the same products. In a silicate X may have no second Si, so that the reaction there cuts no bridge between two Si. These reactions missed our thin check against measurements: the lowest energies of reaction were about 1.1 eV (530%) too low, the measured ones lay between our lowest and typical ones, and one of three orders was wrong. In small molecules all four functionals put such tops about 0.2 eV (15%) under CCSD(T)'s, so their agreement doesn't bound the error. A typical value is also unsure by about 0.2 eV (11 to 27%), from the choice of bonds. In films with a metal, a harder search moved values by up to 0.4 eV (about half their size), and a large molecule's typical ones by far more."], "members": [{"member": "H₂", "note": "M and X stay bonded.", "r²SCAN+rVV10": -0.97, "r²SCAN": -0.87, "rev-vdW-DF2": -0.77, "PBE0-D3(BJ)": -1.2}, {"member": "NH₃", "note": "M and X stay bonded. With the gas taken from the path's start, the film relaxes to a form 1.19 eV over its first, so energies over the bare film may be too high by as much, and the barrier off by as much.", "r²SCAN+rVV10": -0.77, "r²SCAN": -0.52, "rev-vdW-DF2": -0.23, "PBE0-D3(BJ)": -1.07}, {"member": "H₂O", "note": "M and X stay bonded.", "r²SCAN+rVV10": -2.32, "r²SCAN": -2.12, "rev-vdW-DF2": -1.83, "PBE0-D3(BJ)": -2.43}, {"member": "CH₃OH", "r²SCAN+rVV10": 1.03, "r²SCAN": 1.51, "rev-vdW-DF2": 1.3, "PBE0-D3(BJ)": 0.68}, {"member": "HF", "note": "M and X stay bonded.", "r²SCAN+rVV10": -2.73, "r²SCAN": -2.58, "rev-vdW-DF2": -2.23, "PBE0-D3(BJ)": -2.69}, {"member": "H₂S", "note": "M and X stay bonded.", "r²SCAN+rVV10": 0.27, "r²SCAN": 0.68, "rev-vdW-DF2": 0.37, "PBE0-D3(BJ)": -0.32}, {"member": "HCl", "note": "M and X stay bonded.", "r²SCAN+rVV10": -0.74, "r²SCAN": -0.38, "rev-vdW-DF2": -0.61, "PBE0-D3(BJ)": -1.08}, {"member": "HBr", "note": "M and X stay bonded.", "r²SCAN+rVV10": -0.79, "r²SCAN": -0.39, "rev-vdW-DF2": -0.66, "PBE0-D3(BJ)": -1.39}], "agreement": {"margin": 0.1, "all methods": {"on_each_member's_sign": {"agree": 7, "disagree": 1}, "on_each_pair's_order": {"agree": 24, "disagree": 3, "too_close_to_tell": 1}}, "r²SCAN against r²SCAN+rVV10": {"on_each_member's_sign": {"agree": 8, "disagree": 0}, "on_each_pair's_order": {"agree": 25, "disagree": 0, "too_close_to_tell": 3}, "mean_difference": 0.294, "mean_absolute_difference_as_percent_of_the_mean_size": 24.4, "mean_absolute_difference_in_changes_between_members_as_percent_of_their_mean_size": 11.7}, "rev-vdW-DF2 against r²SCAN+rVV10": {"on_each_member's_sign": {"agree": 8, "disagree": 0}, "on_each_pair's_order": {"agree": 25, "disagree": 0, "too_close_to_tell": 3}, "mean_difference": 0.295, "mean_absolute_difference_as_percent_of_the_mean_size": 24.5, "mean_absolute_difference_in_changes_between_members_as_percent_of_their_mean_size": 15.2}, "PBE0-D3(BJ) against r²SCAN+rVV10": {"on_each_member's_sign": {"agree": 7, "disagree": 1}, "on_each_pair's_order": {"agree": 24, "disagree": 1, "too_close_to_tell": 3}, "mean_difference": -0.31, "mean_absolute_difference_as_percent_of_the_mean_size": 26.6, "mean_absolute_difference_in_changes_between_members_as_percent_of_their_mean_size": 18.2}}}, {"quantity": "a typical top over the free gas, in eV", "methods_and_checks": ["Plane-wave PAW DFT in VASP 6.6.1, at Γ, in periodic amorphous cells with no surface, which a learned potential quenched or annealed and DFT relaxed. The learned potential PET-MAD searched the bonds, and r²SCAN+rVV10 repeated a few. The other methods are single points at its structures. A molecule H–Y splits across a bond M–X, to give M–Y and X–H. It reacts, with no second one to help it, and energies have no zero-point term. A top is a path's highest saddle, and its barrier counts from the lowest minimum found before it, inside the film. A lowest value is among the few bonds that DFT repeated, and a typical one is a mean over about three near the potential's median. Energies over the free gas include the strain of making room in a cell of fixed volume, which a surface would spare, and which can outweigh the bonds' own energies in a dense film or for a large molecule. At a metal, Y usually ends among several cations, of which M is only one and needn't be the nearest, so a film's different bonds can give much the same products. In a silicate X may have no second Si, so that the reaction there cuts no bridge between two Si. These reactions missed our thin check against measurements: the lowest energies of reaction were about 1.1 eV (530%) too low, the measured ones lay between our lowest and typical ones, and one of three orders was wrong. In small molecules all four functionals put such tops about 0.2 eV (15%) under CCSD(T)'s, so their agreement doesn't bound the error. A typical value is also unsure by about 0.2 eV (11 to 27%), from the choice of bonds. In films with a metal, a harder search moved values by up to 0.4 eV (about half their size), and a large molecule's typical ones by far more."], "members": [{"member": "H₂", "note": "It's over 2 bonds. The potential found a path of this reaction's own at only 12 of 24 random bonds. Of the 3 typical bonds studied, the molecule falls apart from a start with the bond already open at 1. M and X stay bonded at 1 of them.", "r²SCAN+rVV10": 2.42, "r²SCAN": 2.52, "rev-vdW-DF2": 2.47, "PBE0-D3(BJ)": 2.23}, {"member": "NH₃", "note": "It's over 2 bonds. The potential found a path of this reaction's own at only 14 of 24 random bonds. Of the 3 typical bonds studied, the molecule falls apart from a start with the bond already open at 1. M and X stay bonded at 2 of them. A doubt at one of them: With the gas taken from the path's start, the film relaxes to a form 0.88 eV over its first, so energies over the bare film may be too high by as much, and the barrier off by as much.", "r²SCAN+rVV10": 3.57, "r²SCAN": 3.86, "rev-vdW-DF2": 3.67, "PBE0-D3(BJ)": 3.24}, {"member": "H₂O", "note": "Of the 2 typical bonds studied, the molecule falls apart with no barrier once it's put there at 2."}, {"member": "CH₃OH", "note": "Of the 3 typical bonds studied, the molecule splits at another bond first at 1 and falls apart with no barrier once it's put there at 2."}, {"member": "HF", "note": "Of the 3 typical bonds studied, the molecule falls apart from a start with the bond already open at 1 and falls apart with no barrier once it's put there at 2."}, {"member": "H₂S", "note": "Of the 3 typical bonds studied, the molecule falls apart with no barrier once it's put there at 2 and falls apart from a start with the bond already open at 1."}, {"member": "HCl", "note": "Of the 3 typical bonds studied, the molecule falls apart with no barrier once it's put there at 3."}, {"member": "HBr", "note": "Of the 3 typical bonds studied, the molecule falls apart with no barrier once it's put there at 3."}], "agreement": {"margin": 0.1, "all methods": {"on_each_member's_sign": {"agree": 2, "disagree": 0}, "on_each_pair's_order": {"agree": 1, "disagree": 0}}, "r²SCAN against r²SCAN+rVV10": {"on_each_member's_sign": {"agree": 2, "disagree": 0}, "on_each_pair's_order": {"agree": 1, "disagree": 0}, "mean_difference": 0.195, "mean_absolute_difference_as_percent_of_the_mean_size": 6.5, "mean_absolute_difference_in_changes_between_members_as_percent_of_their_mean_size": 16.5}, "rev-vdW-DF2 against r²SCAN+rVV10": {"on_each_member's_sign": {"agree": 2, "disagree": 0}, "on_each_pair's_order": {"agree": 1, "disagree": 0}, "mean_difference": 0.075, "mean_absolute_difference_as_percent_of_the_mean_size": 2.5, "mean_absolute_difference_in_changes_between_members_as_percent_of_their_mean_size": 4.3}, "PBE0-D3(BJ) against r²SCAN+rVV10": {"on_each_member's_sign": {"agree": 2, "disagree": 0}, "on_each_pair's_order": {"agree": 1, "disagree": 0}, "mean_difference": -0.26, "mean_absolute_difference_as_percent_of_the_mean_size": 8.7, "mean_absolute_difference_in_changes_between_members_as_percent_of_their_mean_size": 12.2}}}, {"quantity": "a typical energy of reaction, in eV", "methods_and_checks": ["Plane-wave PAW DFT in VASP 6.6.1, at Γ, in periodic amorphous cells with no surface, which a learned potential quenched or annealed and DFT relaxed. The learned potential PET-MAD searched the bonds, and r²SCAN+rVV10 repeated a few. The other methods are single points at its structures. A molecule H–Y splits across a bond M–X, to give M–Y and X–H. It reacts, with no second one to help it, and energies have no zero-point term. A top is a path's highest saddle, and its barrier counts from the lowest minimum found before it, inside the film. A lowest value is among the few bonds that DFT repeated, and a typical one is a mean over about three near the potential's median. Energies over the free gas include the strain of making room in a cell of fixed volume, which a surface would spare, and which can outweigh the bonds' own energies in a dense film or for a large molecule. At a metal, Y usually ends among several cations, of which M is only one and needn't be the nearest, so a film's different bonds can give much the same products. In a silicate X may have no second Si, so that the reaction there cuts no bridge between two Si. These reactions missed our thin check against measurements: the lowest energies of reaction were about 1.1 eV (530%) too low, the measured ones lay between our lowest and typical ones, and one of three orders was wrong. In small molecules all four functionals put such tops about 0.2 eV (15%) under CCSD(T)'s, so their agreement doesn't bound the error. A typical value is also unsure by about 0.2 eV (11 to 27%), from the choice of bonds. In films with a metal, a harder search moved values by up to 0.4 eV (about half their size), and a large molecule's typical ones by far more."], "members": [{"member": "H₂", "note": "It's over 3 bonds. The potential found a path of this reaction's own at only 12 of 24 random bonds. M and X stay bonded at 1 of them. A doubt at one of them: With the gas taken from the path's start, the film relaxes to a form 0.19 eV over its first, so energies over the bare film may be too high by as much.", "r²SCAN+rVV10": 1.02, "r²SCAN": 1.12, "rev-vdW-DF2": 1.09, "PBE0-D3(BJ)": 0.75}, {"member": "NH₃", "note": "It's over 3 bonds. The potential found a path of this reaction's own at only 14 of 24 random bonds. M and X stay bonded at 2 of them. A doubt at one of them: With the gas taken from the path's start, the film relaxes to a form 0.88 eV over its first, so energies over the bare film may be too high by as much, and the barrier off by as much. A doubt at one of them: With the gas taken from the path's start, the film relaxes to a form 0.19 eV over its first, so energies over the bare film may be too high by as much.", "r²SCAN+rVV10": 2.24, "r²SCAN": 2.51, "rev-vdW-DF2": 2.46, "PBE0-D3(BJ)": 1.87}, {"member": "H₂O", "note": "It's over 2 bonds. The potential found a path of this reaction's own at only 3 of 24 random bonds. M and X stay bonded at 2 of them.", "r²SCAN": 1.13, "rev-vdW-DF2": 1.15, "PBE0-D3(BJ)": 0.82}, {"member": "CH₃OH", "note": "It's over 3 bonds. The potential found a path of this reaction's own at only 6 of 24 random bonds. M and X stay bonded at 3 of them.", "r²SCAN+rVV10": 4.61, "r²SCAN": 5.07, "rev-vdW-DF2": 4.84, "PBE0-D3(BJ)": 4.15}, {"member": "HF", "note": "It's over 3 bonds. The potential found a path of this reaction's own at only 13 of 24 random bonds. M and X stay bonded at 2 of them.", "r²SCAN+rVV10": -0.12, "r²SCAN": 0.05, "rev-vdW-DF2": 0.16, "PBE0-D3(BJ)": -0.07}, {"member": "H₂S", "note": "It's over 3 bonds. The potential found a path of this reaction's own at only 7 of 24 random bonds. M and X stay bonded at 2 of them.", "r²SCAN+rVV10": 3.87, "r²SCAN": 4.26, "rev-vdW-DF2": 3.83, "PBE0-D3(BJ)": 3.17}, {"member": "HCl", "note": "It's over 3 bonds. M and X stay bonded at 2 of them.", "r²SCAN+rVV10": 2.43, "r²SCAN": 2.75, "rev-vdW-DF2": 2.56, "PBE0-D3(BJ)": 1.97}, {"member": "HBr", "note": "It's over 3 bonds. M and X stay bonded at 3 of them. A doubt at one of them: With the gas taken from the path's start, the film relaxes to a form 1.84 eV over its first, so energies over the bare film may be too high by as much.", "r²SCAN+rVV10": 3.51, "r²SCAN": 3.88, "rev-vdW-DF2": 3.56, "PBE0-D3(BJ)": 2.82}]}]}